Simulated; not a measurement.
{"formula": "CsAgOsBr6", "space_group": "P312", "property": "electric field gradients and quadrupole couplings", "method": {"name": "r²SCAN+rVV10", "program": "dft", "known_error": "These runs use the DFT code's usual PAW data, as the ground state did."}, "notes": ["The gradients are for atoms at rest. Vzz is the tensor's principal value of largest size. A coupling is the size of eQVzz/h, for the isotope's tabulated quadrupole moment Q (Stone, IAEA, INDC(NDS)-0833, 2021).", "Spin–orbit coupling is left out, which can move the gradients at and beside Os. In our tests it moved some heavy elements' by next to nothing, and Bi's in Bi₂Se₃ by over half.", "We haven't compared a gradient at Os with measurement, so the known error doesn't cover it.", "The gradients are those of the magnetic state, whose order, uneven filling of the orbitals or slight distortion can give a site a gradient or an asymmetry that the structure's symmetry forbids. Where it makes a site's atoms differ, the largest is given. An NQR line leaves out the hyperfine field of that order, which would split it.", "The gradient at Os depends on how its open d shell is filled, which spin–orbit coupling, left out here, can change. In our tests on four salts of Fe with nearly degenerate d orbitals, the splittings were mostly 1.6 to 3 times too large.", "The remaining notes are on the crystal's structure and ground state.", "The ground state's two gaps alone don't show whether spin–orbit coupling has inverted the bands.", "Without a U, the gap in r²SCAN+rVV10 of a compound with moments on an open d shell can be several times too narrow.", "With spin–orbit coupling a gap in r²SCAN+rVV10 is usually too narrow, unless the bands are inverted, so it needn't be nearer the real one than the gap without.", "The magnetic orders were compared without spin–orbit coupling, which is strong on Os, and can change which is lowest.", "r²SCAN+rVV10 can choose the wrong magnetic order, or give one to a crystal that really has none."], "caution": "The crystal's structure or ground state is in some doubt; see the notes after the results.", "structure": {"cell": {"a": 6.973, "c": 7.836}, "sites": [["Cs", "1a", 0, 0, 0], ["Ag", "1d", "1/3", "2/3", 0.5], ["Os", "1f", "2/3", "1/3", 0.5], ["Br", "6l", 0.3839, 0.0364, 0.6852]], "relaxed_in": "r²SCAN+rVV10", "starting_structure": "a calculated one from the Alexandria database"}, "values": {"sites": {"Cs": {"Vzz_1e21_V_per_m2": -5.22, "asymmetry": 0.0, "isotope": "133Cs", "quadrupole_coupling_size_MHz": 0.433, "highest_NQR_line_MHz": 0.093}, "Ag": {"Vzz_1e21_V_per_m2": 1.43, "asymmetry": 0.0}, "Os": {"Vzz_1e21_V_per_m2": -34.4, "asymmetry": 0.0, "Vzz_axis": "along c", "isotope": "189Os", "quadrupole_coupling_size_MHz": 714, "highest_NQR_line_MHz": 357}, "Br": {"Vzz_1e21_V_per_m2": 35.7, "asymmetry": 0.36, "isotope": "79Br", "quadrupole_coupling_size_MHz": 267, "highest_NQR_line_MHz": 136}}}, "ground_state": {"method": "r²SCAN+rVV10", "program": "dft", "energy_above_hull_meV_per_atom": 97, "magnetic_order": "antiferromagnetic", "kind_of_order_is_decided_in_this_method": false}, "notes_on_the_results": {"notes": ["The remaining notes are on the crystal's structure and ground state.", "The magnetic order is undecided, since the lowest states are too close to rank with confidence.", "The gap depends on the order: in r²SCAN+rVV10 and on the same k-points, another state, with a net moment of 2.0 μB per formula unit, has a gap that is 0.05 eV narrower."]}, "run_times": {"this_property": ["r²SCAN+rVV10 single point with electric field gradients (18 atoms, 75 k-points, spin-polarised): 62 s on 4 vCPUs (Intel Xeon)."]}}